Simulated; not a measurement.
{"fragment": "Cl", "formula": "Cl", "covered_by": "Cl*, 9 in the cell, or 8.1 a nm²", "face": "CoSi₂(111)", "about": "Part of a network of reactions for the thermal atomic layer deposition of CoSi2 on itself. The slab was cut from the crystal at rev-vdW-DF2's lattice (a = 5.349 Å), and is 10.7 Å thick, with its lowest 50% of atoms held and Si outermost. In rev-vdW-DF2 it had the lowest surface energy of 18 endings of 9 low-index faces that aren't polar, each in its smallest cell, at chemical potentials midway between those of the film's equilibria with its two neighbouring solids. In rev-vdW-DF2's tests of this slab with Cl, CO and an adatom, a finer k-mesh than the energies' moved an energy of adsorption by up to 0.02 eV (1.6%), a wider cell (where the site was the same) by 0.01 eV (1.2%), and more held layers by 0.09 eV (7.5%), where the percentages are of those energies' mean size.", "method": "Plane-wave PAW DFT in our DFT code. rev-vdW-DF2 made the structures and vibrations, from starts that learned potentials proposed, and r²SCAN+rVV10, optB88-vdW and RPBE are single points on those structures. optB88-vdW is close kin to rev-vdW-DF2, so their agreement shows little. RPBE has no dispersion, so it binds large fragments too weakly, to the slab and to each other. A star marks what is adsorbed. Energies are electronic, with no zero-point energy unless they say so. PET-MAD ran with D3 dispersion. The slab is Co36Si72, with its lowest 54 atoms held, in a cell of 1.12 nm² by 27.5 Å, with a dipole correction. Its k-mesh is 2×2 shifted for structures and 3×3 shifted for energies, which are extrapolated from a Gaussian smearing of 0.2 eV. Each energy had a search for lower electronic states. rev-vdW-DF2's also tested for a magnet, and the other methods have spin only where it found one. In a bond or a structure the slab's atoms are marked (s) and the layer's (l), and z is from the slab's highest atom under the layer alone. Atoms count as bonded within 1.22 times the sum of their covalent radii plus 0.1 Å, and hollows of different stacking aren't told apart. Wavenumbers are with the slab held still, so by the reduced mass the stretch of a bond to one of its atoms is too low, by up to about half where that atom is much the lighter. The layer is held still too, so the stretch of a heavy atom's bond to one of its light atoms can be several times too low. The layer's copies are spectators, and whatever the equation names is added to them. Every structure has that same count, which stay whole on the slab but are arranged anew, and its energy is taken against the layer alone, as its own search arranged it, which needn't be the lowest way. What is added can squeeze the spectators into the rest of a small cell, which can cost more than on a wide face at this coverage. Only a metal atom that is added, bare or in a complex, may bond to spectators, and not if one of its ligands is their like. Any other bond to one counts as another species, and so as another step. Whether such a layer would form, or last at a process's temperature, isn't tested here.", "the_layer_alone_in_rev-vdW-DF2": {"copies_by_their_bonds": {"Cl to 1 Si": 9}, "it_rebuilds_the_face": "It moves atoms of the slab by up to about 0.9 Å."}, "known_errors": ["Against 9 binding energies of H, O and small molecules on Ru, Rh and Ir, derived from measurements, the mean absolute error was 0.33 eV (29% of the mean size) in rev-vdW-DF2, 0.49 (43%) in r²SCAN+rVV10, 0.33 (29%) in optB88-vdW and 0.29 (25%) in RPBE. In rev-vdW-DF2, all of them were too strong. RPBE's error is mostly that of NH₃ and two alkanes, which it binds too weakly or not at all. In rev-vdW-DF2, 7 differences between them of over 0.2 eV (0.61 on average) were 25% off, and 100% had the right sign. So rev-vdW-DF2 missed our pass mark (0.2 eV and 25%, with differences under 50% off and 85% right in sign). Trends between faces are barely tested. No measured case had a halogen, a precursor or a large ligand, or was on Mo or a compound.", "That check is of clean faces. Among spectators only two values were checked, water's binding among O on Ru and CO's barrier to burning among O on Rh (with 0.44 of a layer, against the measured 0.5), and the mean absolute error was 0.18 eV (20% of the mean size) in rev-vdW-DF2, 0.33 (37%) in r²SCAN+rVV10, 0.18 (21%) in optB88-vdW and 0.27 (30%) in RPBE. These are too few for a pass.", "A lower arrangement may exist. A fragment that is no step's reactant has seldom had such a start.", "Of 161 random states and tops on covered faces, a search twice as long from another seed found one lower by over 0.1 eV for 29 (18%), by 1.12 eV at most, and only a higher one for 25. It found one for 1 of the 2 that had none.", "In 14 random cases with no spin in the narrower cells, VASP's r²SCAN+rVV10 gave the saddles' heights over their two ends within 0.008 eV of this program's on average (1.0% of their mean size), and 0.04 eV at worst."], "search": "The learned potential PET-MAD relaxed 121 starts, and then 64 changes to the lowest. Some were set aside, as a spectator rose out of contact with the slab (2 starts). Another learned potential relaxed the lowest again. DFT relaxed 6 of the proposed structures.", "reaction": "Cl(g) → Cl*", "its_energy_eV": {"covered": {"rev-vdW-DF2": -1.74, "r²SCAN+rVV10": -1.68, "optB88-vdW": -1.68, "RPBE": -0.82, "range": "0.92 eV, 62% of their mean size (0.06 eV without RPBE)", "signs": "agree"}, "clean": {"rev-vdW-DF2": -3.22, "r²SCAN+rVV10": -3.37, "optB88-vdW": -3.16, "RPBE": -2.75}}, "rise_from_the_clean_face_eV": {"rev-vdW-DF2": 1.49, "r²SCAN+rVV10": 1.68, "optB88-vdW": 1.48, "RPBE": 1.93, "range": "0.45 eV, 27% of their mean size (0.20 eV without RPBE)", "signs": "agree"}, "in_rev-vdW-DF2": {"bonded": "Cl to 1 Co and 1 Si", "bonded_on_the_clean_face": "Cl to 1 Co and 1 Si", "bonds_to_the_slab_Å": {"Cl1–Si(s)": [2.14], "Cl1–Co(s)": [2.27]}, "bader_charge_e": -0.62, "work_function_eV": {"the_layer_alone": 5.96, "with_it": 5.88}, "wavenumbers_cm-1": "138 261 327", "to_the_nearest_spectators_Å": ["Cl1–Cl(l) 2.94", "Cl1–Cl(l) 3.05", "Cl1–Cl(l) 3.07"], "structure_Å": "Cl1 0.00 0.00 1.21; Co(s) 0.01 -0.92 -0.86; Si(s) -0.01 2.03 0.54; Cl(l) 0.00 2.62 2.53; Cl(l) -2.03 -2.12 2.03; Cl(l) 2.10 -2.09 2.03"}, "notes_on_the_results": {"doubts": ["Cl*, with the layer, moves an atom of the slab by about 1.49 Å, so it doesn't simply lie on the face as that was cut."]}, "run_times": ["a search for a fragment's layers with the learned potential PET-MAD (126 atoms): 2,509 s on 16 vCPUs (AMD EPYC).", "anneals by molecular dynamics, and relaxations with a learned potential, and not DFT, 2 runs (117 to 118 atoms): 99 to 111 s each on one shared H100.", "relaxations with a learned potential, and not DFT, 3 runs (117 to 118 atoms): 1 to 2 s each on one shared H100.", "rev-vdW-DF2 relaxation of a slab in our DFT code, 13 runs (117 to 118 atoms): 28 to 230 s each on 16 vCPUs (AMD EPYC, Intel Xeon).", "rev-vdW-DF2 single point on a slab in our DFT code, with a search for lower electronic states, 5 runs (117 to 118 atoms): 38 to 890 s each on 16 vCPUs (AMD EPYC, Intel Xeon).", "a search for a fragment's poses with the learned potential PET-MAD (109 atoms): 85 s on 16 vCPUs (AMD EPYC).", "a search for a fragment's poses among spectators with the learned potential PET-MAD (118 atoms): 865 s on 16 vCPUs (Intel Xeon).", "r²SCAN+rVV10 single point on a slab in our DFT code, with a search for lower electronic states, 2 runs (117 to 118 atoms): 190 to 475 s each on 16 vCPUs (AMD EPYC, Intel Xeon).", "optB88-vdW single point on a slab in our DFT code, with a search for lower electronic states, 2 runs (117 to 118 atoms): 70 to 118 s each on 16 vCPUs (AMD EPYC, Intel Xeon).", "RPBE single point on a slab in our DFT code, with a search for lower electronic states, 2 runs (117 to 118 atoms): 52 to 57 s each on 16 vCPUs (AMD EPYC, Intel Xeon).", "rev-vdW-DF2 force constants of an adsorbate by finite differences in our DFT code (118 atoms): 207 s on 16 vCPUs (Intel Xeon)."]}